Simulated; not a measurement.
{"formula": "BiAuO3", "space_group": "Pnma", "property": "band gap", "method": {"name": "HSE06, without phonons or spin–orbit coupling, but for the values that name the coupling", "program": "dft", "known_error": "In our tests on 150 semiconductors to which it gave 1 to 4 eV, HSE06 missed the measured gap by 0.3 eV on average, and was up to about 1 eV too narrow in ionic ones."}, "notes": ["HSE06's band edges were sought on its k-mesh, at points where the ground state's bands lie at or near their edges, and where its own levels pointed to a narrower gap. So a place that symmetry doesn't fix is usually taken from those bands, and is only rough.", "The change that spin–orbit coupling makes to the gap is from HSE06 made self-consistent with it.", "Coordinates of k are in the reciprocal axes of the conventional cell."], "caution": "The crystal's structure or ground state is in some doubt; see the notes after the results.", "values": {"band_gap_eV": 2.02, "gap_type": "indirect, but nearly direct", "valence_top_at": "near k = (0, 0.47, 0.27)", "conduction_bottom_at": "zone-boundary point k = (0.5, 0, 0.5)", "least_direct_gap_eV": 2.05, "least_direct_gap_at": "zone-boundary point k = (0.5, 0, 0.5)", "band_gap_with_spin_orbit_eV": 2.07, "least_direct_gap_with_spin_orbit_eV": 2.1}, "structure": {"cell": {"a": 7.458, "b": 6.935, "c": 5.59}, "sites": [["Bi", "4c", 0.0915, 0.25, 0.4824], ["Au", "4a", 0, 0, 0], ["O", "4c", 0.4291, 0.25, 0.657], ["O", "8d", 0.1212, 0.5467, 0.6875]], "relaxed_in": "r²SCAN+rVV10", "starting_structure": "a calculated one from the Alexandria database"}, "ground_state": {"method": "r²SCAN+rVV10", "program": "dft", "energy_above_hull_meV_per_atom": 40, "band_gap_eV": 1.13, "band_gap_with_spin_orbit_eV": 1.17, "magnetic_order": "none"}, "notes_on_the_results": {"notes": ["The remaining notes are on the crystal's structure and ground state.", "Another structure of this formula, one built by analogy with a form of LaAuO₃, in space group Pbcm, lies 34 meV per atom below the crystal."]}, "run_times": {"this_property": ["HSE06 single point with band energies, 2 runs (20 atoms): 12 s (3×3×3 k-mesh, bands at 2 k-points) and 30 s (54 k-points, bands at 8 k-points) on 16 vCPUs (AMD EPYC).", "HSE06+SOC single point with band energies (20 atoms, 3×3×3 k-mesh, bands at 2 k-points): 68 s on 32 vCPUs (AMD EPYC).", "Together these used 47 vCPU-minutes."]}}